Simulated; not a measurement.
{"formula": "MnCoP2", "space_group": "P2_1/m", "property": "band gap", "method": {"name": "HSE06, without phonons or spin–orbit coupling", "program": "dft", "known_error": "In our tests HSE06 closed several narrow gaps, of up to 0.3 eV, and an optical one of 0.75 eV. A zero can also be false where the real crystal has a lower symmetry."}, "notes": ["The run keeps the crystal's symmetry, so it could miss a gap that needs orbitals or charges to order.", "The remaining notes are on the crystal's structure and ground state.", "r²SCAN puts the magnetic metals Cr, Fe and Co too low in energy beside many of their compounds, so one that has been made can seem unstable, most of all where that element is among its competing phases.", "r²SCAN can give a metal moments that are too large, or that the real one lacks, and can choose the wrong order."], "values": {"band_gap_eV": 0.0}, "structure": {"cell": {"a": 5.098, "b": 3.202, "c": 5.708, "beta": 90.42}, "sites": [["Mn", "2e", 0.0011, 0.25, 0.197], ["Co", "2e", 0.5006, 0.25, 0.2951], ["P", "2e", 0.1933, 0.25, 0.5714], ["P", "2e", 0.6894, 0.25, 0.9227]], "relaxed_in": "r²SCAN", "starting_structure": "a calculated one from the Open Quantum Materials Database"}, "ground_state": {"method": "r²SCAN", "program": "dft", "energy_above_hull_meV_per_atom": 52, "band_gap_eV": 0.0, "magnetic_order": "antiferromagnetic"}, "run_times": {"this_property": ["HSE06 single point with band energies (16 atoms, 108 k-points, bands at 14 k-points, spin-polarised): 81 s on 16 vCPUs (AMD EPYC).", "HSE06 single point (16 atoms, 108 k-points, spin-polarised): 63 s on 16 vCPUs (AMD EPYC).", "Together these used 38 vCPU-minutes."]}}